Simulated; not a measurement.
{"formula": "AlS", "space_group": "R-3m", "property": "Bader charges", "method": {"name": "r²SCAN+rVV10, with Bader's analysis of the density", "program": "our DFT code", "known_error": "In our tests on over 100 crystals, our DFT code's and VASP's mean charges of an element differed by 0.01 e in the median, and by about 0.3 e at most, in perchlorates, where our DFT code's match a calculation with all the electrons."}, "notes": ["A Bader charge is not an oxidation state: in a salt it's usually smaller, and in an alloy it also counts how the atoms share the space.", "Our own script averages the atoms' charges, and gives any maximum of the density on a bond between two like atoms of a non-metal or metalloid to those atoms.", "The remaining notes are on the crystal's structure and ground state.", "The gap in r²SCAN+rVV10 is typically 20 to 30% too narrow, by our tests."], "caution": "Some of these results are doubtful; see the notes after them.", "structure": {"cell": {"a": 3.574, "c": 23.762}, "sites": [["Al", "6c", 0, 0, 0.0544], ["S", "6c", 0, 0, 0.235]], "relaxed_in": "r²SCAN+rVV10", "starting_structure": "a calculated one from the Alexandria database"}, "values": {"mean_charges_e": {"Al": null, "S": -1.58}, "mean_basin_volumes_Å3": {"Al": 8.2, "S": 32.3}, "electrons_outside_the_atoms_per_formula_unit": null}, "ground_state": {"method": "r²SCAN+rVV10", "program": "our DFT code", "energy_above_hull_meV_per_atom": 48, "magnetic_order": "none"}, "notes_on_the_results": {"notes": ["The density has maxima away from the nuclei, whose 0.40 electrons per formula unit belong to no atom.", "Some are so faint that a small change of the density could remove them. Al has +1.98 e with them and about +1.58 without, so its charge is not settled.", "The basins leave out 8% of the cell, where the density is under 0.001 electrons per bohr³ or belongs to no atom.", "The remaining notes are on the crystal's structure and ground state.", "Another structure of this formula, one built by analogy with a form of GaS, in space group P6_3/mmc, lies 8 meV per atom below the crystal."]}, "run_times": {"this_property": ["Our DFT code, r²SCAN+rVV10 single point with Bader charges (4 atoms, 512 k-points): 9 s on 4 vCPUs (AMD EPYC)."]}}